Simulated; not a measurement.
{"material": "amorphous Si₇₀Y₃₀ oxide", "family": "silicate glasses and oxynitrides", "design": {"base": "Si", "second": "Y", "second_percent": 30, "third": null, "third_percent": 0, "fourth": null, "fourth_percent": 0, "nitrogen": 0}, "nominal_atomic_percent": {"O": 64.91, "Si": 24.56, "Y": 10.53}, "method": "One cell of this glass, which learned potentials quenched from the melt and DFT then relaxed. One cell's values scatter about the glass's. Springs kept the hot anions from pairing. So fast a quench leaves more disorder than a real glass has, and the composition may really crystallise or unmix. VASP then calculated the cells in r²SCAN+rVV10 at one k-point, without spin. A cell counts as relaxed if no force is over 0.15 eV/Å. A learned potential proposes how the ions follow a strain or a field, and directions in which it slides are pinned. That can leave one cell's modulus a fifth too high. The moduli are Voigt's averages, an upper bound. Neighbours are counted within 1.32 times the cation's usual distance to its three nearest anions, and their means are over the cations. The mean bond length averages each kind of bond's median. The formation energy is from the elements' crystals and molecules, whose runs had their own cutoff and k-meshes, with no correction. The electrons' responses are plain r²SCAN's. The spectrum is of independent electrons on a finer mesh, with the empty bands raised by HSE06's shift. Tauc's line is fitted where α is 30,000 to 200,000 per cm, and no gap is given where it ends well below the cells' lowest transitions. The index is at 633 nm, from ε∞ in a finite field, with that spectrum's dispersion.", "check_against_measurements": {"summary": "Against measurements on dense films and bulk glasses of oxides and oxynitrides, this method's mean error, and its root-mean-square error in a change, were: density 1% low and 5% (45 cases); Young's modulus 18% low and 21% (29 cases); index 1% high and 3% (34 cases); dielectric constant κ 3% low and 37% (76 cases); Tauc gap 13% low and 23% (31 cases, and 1 with no value). Over amorphous materials of all sorts, they were 1% high and 2% for 50 bond lengths, and 1% high and 13% for 53 coordination numbers. No formation energy or thermal conductivity was compared.", "properties": {"density": {"bar": "met", "least_change_taken_as_resolved": "12%"}, "Young's modulus": {"bar": "missed, with an error in a change of 21% (23% among films), against a bar of 11% and 64% for predicting no change", "least_change_taken_as_resolved": "26%"}, "refractive index": {"bar": "missed, with an error in a change of 4.1% among films, against a bar of 3.5% and 19% for predicting no change", "least_change_taken_as_resolved": "7%"}, "dielectric constant κ": {"bar": "missed, with an error in a change of 37% (45% among films), against a bar of 15% and 90% for predicting no change", "least_change_taken_as_resolved": "57%"}, "Tauc gap": {"bar": "missed, with an error in a change of 23%, against a bar of 9% and 39% for predicting no change", "least_change_taken_as_resolved": "26%"}, "mean bond length": {"bar": "missed, with an error in a change of 2.7% among films, against a bar of 2% and 22% for predicting no change", "least_change_taken_as_resolved": "4%"}, "mean coordination number": {"bar": "missed, with an error in a change of 13% (15% among films), against a bar of 10% and 69% for predicting no change", "least_change_taken_as_resolved": "17%"}}}, "atoms_in_the_cell": {"O": 66, "Si": 24, "Y": 12}, "density_g_per_cm3": 3.423, "youngs_modulus_gpa": 92.937, "mean_coordination": 4.861, "mean_bond_length_angstrom": 1.941, "formation_energy_ev_per_atom": -3.263, "bulk_modulus_gpa": 71.184, "shear_modulus_gpa": 36.236, "failures": [], "structure_from_the_learned_potential": {"cubic_cell_side_angstrom": 11.078, "positions_angstrom": {"O": [[8.92, 2.209, 2.387], [9.959, 4.361, 3.103], [0.679, 7.526, 4.626], [7.361, 8.977, 4.648], [10.21, 5.226, 0.111], [1.037, 6.905, 7.426], [5.412, 3.267, 0.076], [6.32, 7.126, 3.153], [0.218, 1.947, 3.707], [11.055, 10.63, 6.669], [5.057, 2.597, 8.235], [0.475, 4.246, 8.853], [7.418, 1.255, 0.636], [1.582, 6.308, 10.41], [7.785, 5.954, 1.336], [2.507, 8.43, 9.007], [6.589, 0.405, 8.772], [9.093, 6.345, 4.507], [7.883, 3.007, 7.636], [5.309, 0.252, 4.993], [6.461, 5.689, 5.544], [1.732, 0.275, 0.196], [5.248, 10.408, 2.337], [4.32, 0.787, 0.576], [2.298, 4.256, 3.455], [0.794, 8.752, 2.269], [7.455, 9.202, 7.731], [2.367, 0.666, 6.07], [0.226, 2.702, 1.327], [9.88, 11.004, 1.216], [2.998, 1.056, 2.884], [1.075, 10.223, 4.348], [9.86, 9.321, 3.935], [4.503, 4.81, 6.899], [0.146, 1.862, 7.873], [4.994, 9.554, 6.719], [2.589, 6.581, 2.34], [8.315, 8.427, 2.117], [3.606, 7.094, 7.07], [8.741, 6.964, 10.222], [5.298, 8.97, 9.324], [3.239, 8.961, 3.188], [6.134, 8.05, 0.705], [2.592, 3.04, 7.69], [9.552, 6.426, 7.229], [2.656, 8.49, 0.537], [0.783, 3.819, 6.149], [7.949, 10.905, 2.901], [3.212, 4.544, 0.966], [7.97, 9.888, 10.267], [7.88, 4.163, 10.695], [4.573, 6.737, 4.816], [2.158, 9.178, 6.522], [6.993, 2.301, 5.114], [5.484, 1.926, 2.9], [3.51, 0.362, 9.204], [6.018, 7.198, 7.336], [8.972, 3.927, 5.411], [7.225, 4.658, 3.474], [3.876, 4.606, 9.452], [4.841, 4.972, 2.938], [9.237, 0.116, 8.406], [4.336, 2.551, 5.313], [0.23, 8.405, 10.232], [9.252, 1.399, 6.101], [2.791, 2.584, 10.588]], "Si": [[8.213, 2.666, 6.127], [1.416, 10.469, 5.948], [3.943, 3.748, 10.822], [5.547, 1.785, 4.605], [1.805, 7.905, 10.353], [10.189, 0.774, 7.259], [5.829, 5.808, 4.007], [2.313, 7.887, 7.494], [8.638, 5.559, 11.048], [3.007, 0.916, 10.59], [0.952, 3.267, 7.664], [7.834, 10.453, 8.751], [8.552, 0.741, 1.685], [0.319, 8.836, 3.866], [2.418, 8.169, 2.118], [10.445, 2.859, 2.678], [7.063, 7.365, 1.746], [8.726, 4.845, 4.097], [4.886, 6.311, 6.411], [3.241, 5.123, 2.536], [4.451, 0.72, 2.242], [5.788, 8.754, 7.859], [8.333, 9.44, 3.475], [4.011, 3.8, 8.019]], "Y": [[4.356, 0.617, 7.232], [11.054, 5.877, 5.748], [2.224, 2.56, 4.756], [5.042, 9.235, 4.341], [5.77, 10.025, 11.067], [9.576, 8.947, 0.222], [6.904, 3.393, 1.64], [6.907, 2.513, 9.425], [7.966, 7.314, 6.186], [1.015, 4.237, 11.033], [0.97, 0.408, 2.132], [10.677, 6.417, 9.082]]}}, "structure_relaxed_by_dft": {"cubic_cell_side_angstrom": 11.07, "positions_angstrom": {"O": [[8.918, 2.223, 2.374], [9.959, 4.374, 3.101], [0.684, 7.517, 4.606], [7.345, 8.984, 4.654], [10.203, 5.22, 0.12], [1.05, 6.892, 7.407], [5.407, 3.254, 0.081], [6.316, 7.116, 3.16], [0.211, 1.95, 3.714], [11.048, 10.602, 6.665], [5.062, 2.593, 8.224], [0.466, 4.241, 8.845], [7.406, 1.254, 0.628], [1.595, 6.298, 10.391], [7.781, 5.955, 1.34], [2.505, 8.434, 8.987], [6.581, 0.398, 8.772], [9.075, 6.352, 4.502], [7.904, 3.014, 7.642], [5.278, 0.272, 4.99], [6.439, 5.666, 5.55], [1.724, 0.263, 0.198], [5.255, 10.397, 2.351], [4.314, 0.775, 0.585], [2.269, 4.268, 3.454], [0.784, 8.742, 2.249], [7.452, 9.19, 7.734], [2.365, 0.672, 6.066], [0.243, 2.708, 1.334], [9.874, 11.005, 1.218], [2.997, 1.06, 2.887], [1.07, 10.22, 4.335], [9.851, 9.318, 3.929], [4.465, 4.808, 6.895], [0.146, 1.849, 7.875], [5.001, 9.55, 6.722], [2.587, 6.583, 2.324], [8.294, 8.439, 2.117], [3.63, 7.109, 7.064], [8.734, 6.961, 10.209], [5.293, 8.944, 9.326], [3.223, 8.972, 3.18], [6.107, 8.037, 0.715], [2.587, 3.017, 7.709], [9.558, 6.424, 7.21], [2.666, 8.487, 0.526], [0.791, 3.811, 6.146], [7.947, 10.916, 2.907], [3.204, 4.534, 0.971], [7.964, 9.869, 10.273], [7.872, 4.161, 10.69], [4.561, 6.723, 4.807], [2.17, 9.171, 6.497], [6.99, 2.299, 5.124], [5.491, 1.927, 2.896], [3.521, 0.342, 9.208], [6.025, 7.183, 7.331], [8.973, 3.926, 5.401], [7.213, 4.655, 3.475], [3.869, 4.599, 9.449], [4.829, 4.963, 2.928], [9.235, 0.104, 8.407], [4.331, 2.598, 5.283], [0.233, 8.388, 10.216], [9.254, 1.392, 6.095], [2.793, 2.571, 10.585]], "Si": [[8.22, 2.666, 6.126], [1.418, 10.462, 5.934], [3.941, 3.742, 10.821], [5.542, 1.805, 4.602], [1.813, 7.897, 10.334], [10.184, 0.76, 7.256], [5.818, 5.793, 4.002], [2.323, 7.881, 7.475], [8.631, 5.559, 11.043], [3.004, 0.904, 10.589], [0.951, 3.255, 7.662], [7.829, 10.439, 8.756], [8.543, 0.752, 1.68], [0.316, 8.829, 3.85], [2.414, 8.17, 2.105], [10.439, 2.869, 2.68], [7.053, 7.364, 1.752], [8.718, 4.849, 4.09], [4.894, 6.295, 6.403], [3.228, 5.121, 2.534], [4.455, 0.721, 2.251], [5.785, 8.735, 7.86], [8.319, 9.446, 3.478], [4.003, 3.789, 8.017]], "Y": [[4.356, 0.61, 7.24], [11.058, 5.864, 5.729], [2.218, 2.561, 4.747], [5.024, 9.236, 4.352], [5.753, 10.009, 11.066], [9.595, 8.952, 0.228], [6.899, 3.406, 1.633], [6.913, 2.51, 9.424], [7.969, 7.317, 6.185], [1.013, 4.234, 11.019], [0.965, 0.42, 2.135], [10.669, 6.402, 9.062]]}}, "run_times": ["melt and quench on the learned potential PET-MAD-S 1.6 (with VASP's single points, to correct its pressure), 6 runs (97 to 102 atoms): 4,743 to 5,230 s each on 4 vCPUs (Intel Xeon).", "r²SCAN+rVV10 relaxation in VASP, 6 runs (97 to 102 atoms): 243 to 2,126 s each on 16 vCPUs (AMD EPYC, Intel Xeon).", "r²SCAN response to a field in VASP, 4 runs (97 atoms): 1,124 to 2,224 s each on 16 vCPUs (AMD EPYC).", "r²SCAN+rVV10 force constants in VASP, 4 runs (97 atoms): 371 to 760 s each on 16 vCPUs (AMD EPYC, Intel Xeon).", "r²SCAN+rVV10 elastic constants in VASP, 5 runs (97 to 102 atoms): 718 to 1,351 s each on 16 vCPUs (AMD EPYC).", "HSE06 levels in VASP, 4 runs (97 atoms): 129 to 435 s each on 16 vCPUs (AMD EPYC, Intel Xeon).", "r²SCAN optical spectrum in VASP, 4 runs (97 atoms): 457 to 766 s each on 16 vCPUs (AMD EPYC, Intel Xeon).", "r²SCAN response to a field in VASP (again, by damped steps, as the Born charges had missed their sum rule) (97 atoms): 3,181 s on 16 vCPUs (AMD EPYC).", "r²SCAN+rVV10 elastic constants in VASP, with no result: 1,025 s on 16 vCPUs (Intel Xeon)."]}